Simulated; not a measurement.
{"formula": "In3PO4", "space_group": "P6_3", "property": "spin–orbit splittings at the band edges", "method": {"name": "r²SCAN with spin–orbit coupling", "program": "dft", "known_error": "In our tests on 11 semiconductors with no atom heavier than tellurium, r²SCAN's split-off energies were typically 5% under the measured ones (in Carrier and Wei, arXiv:cond-mat/0403409), while its gaps are usually too narrow, and its spin splittings have had only one test against measurement (Sakano et al., arXiv:1205.3005)."}, "notes": ["The bands, and so the gap, were made self-consistent with spin–orbit coupling, with no atom moved.", "Coordinates of k are in the reciprocal axes of the conventional cell.", "The remaining notes are on the crystal's structure and ground state.", "The gap of an oxide of Zn, Cd, In or tetravalent Sn in r²SCAN is often half the real one."], "structure": {"cell": {"a": 8.324, "c": 4.835}, "sites": [["In", "6c", 0.0871, 0.351, 0], ["P", "2b", "1/3", "2/3", 0.5107], ["O", "2b", "1/3", "2/3", 0.1896], ["O", "6c", 0.1319, 0.5513, 0.6177]], "relaxed_in": "r²SCAN", "starting_structure": "a calculated one, made by putting other elements into a structure from the Materials Project or the Crystallography Open Database and relaxing it with the learned potential PET-OMat"}, "values": {"r²SCAN_gap_without_the_coupling_eV": 0.94, "r²SCAN_gap_with_the_coupling_eV": 0.92, "valence_top_at": "near k = (0.29, 0.17, 0)", "conduction_bottom_at": "near k = (0.5, 0, 0.36)", "valence_spin_splitting_meV": 5, "conduction_spin_splitting_meV": 2}, "ground_state": {"method": "r²SCAN", "program": "dft", "energy_above_hull_meV_per_atom": 51, "magnetic_order": "none"}, "notes_on_the_results": {"notes": ["Without the coupling, neither edge is a threefold level that lies clear of the other bands, so no split-off energy is given.", "Spins at the valence edge: the band's two branches lie 4.9 meV apart. The edge lies 0.166 Å⁻¹ from M, where time reversal makes them meet, and 11 meV higher than the band there. That is more than the splitting, so the edge has been moved by something else, and no linear coefficient describes it.", "Spins at the conduction edge: the band's two branches lie 2.2 meV apart. The edge lies 0.176 Å⁻¹ from L, where time reversal makes them meet, and 344 meV lower than the band there. That is more than the splitting, so the edge has been moved by something else, and no linear coefficient describes it."]}, "run_times": {"this_property": ["r²SCAN+SOC single point with band energies (16 atoms, 96 k-points, with a search for the band edges over many further k-points): 44 s on 16 vCPUs (AMD EPYC)."]}}